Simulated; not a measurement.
{"fragment": "CH4", "formula": "CH4", "covered_by": "CH3*, 6 in the cell, or 5.6 a nm²", "face": "RuAl(100)", "about": "Part of a network of reactions for the thermal atomic layer deposition of RuAl on itself. The slab was cut from the crystal at rev-vdW-DF2's lattice (a = 2.993 Å), and is 8.8 Å thick, with its lowest 57% of atoms held and Al outermost. In rev-vdW-DF2 it had the lowest surface energy of 8 endings of 5 low-index faces that aren't polar, each in its smallest cell, at chemical potentials midway between those of the film's equilibria with its two neighbouring solids. In rev-vdW-DF2's tests of this slab with Cl, CO and an adatom, a finer k-mesh than the energies' moved an energy of adsorption by up to 0.02 eV (0.9%), a wider cell (where the site was the same) by 0.02 eV (0.9%), and more held layers by 0.02 eV (1.2%), where the percentages are of those energies' mean size.", "method": "Plane-wave PAW DFT in our DFT code. rev-vdW-DF2 made the structures and vibrations, from starts that learned potentials proposed, and r²SCAN+rVV10, optB88-vdW and RPBE are single points on those structures. optB88-vdW is close kin to rev-vdW-DF2, so their agreement shows little. RPBE has no dispersion, so it binds large fragments too weakly, to the slab and to each other. A star marks what is adsorbed. Energies are electronic, with no zero-point energy unless they say so. PET-MAD ran with D3 dispersion. The slab is Al48Ru36, with its lowest 48 atoms held, in a cell of 1.07 nm² by 27.5 Å, with a dipole correction. Its k-mesh is 2×2 shifted for structures and 3×3 for energies, which are extrapolated from a Gaussian smearing of 0.2 eV. Each energy had a search for lower electronic states. rev-vdW-DF2's also tested for a magnet, and the other methods have spin only where it found one. In a bond or a structure the slab's atoms are marked (s) and the layer's (l), and z is from the slab's highest atom under the layer alone. Atoms count as bonded within 1.22 times the sum of their covalent radii plus 0.1 Å, and hollows of different stacking aren't told apart. Wavenumbers are with the slab held still, so by the reduced mass the stretch of a bond to one of its atoms is too low, by up to about half where that atom is much the lighter. The layer is held still too, so the stretch of a heavy atom's bond to one of its light atoms can be several times too low. The layer's copies are spectators, and whatever the equation names is added to them. Every structure has that same count, which stay whole on the slab but are arranged anew, and its energy is taken against the layer alone, as its own search arranged it, which needn't be the lowest way. What is added can squeeze the spectators into the rest of a small cell, which can cost more than on a wide face at this coverage. Only a metal atom that is added, bare or in a complex, may bond to spectators, and not if one of its ligands is their like. Any other bond to one counts as another species, and so as another step. Whether such a layer would form, or last at a process's temperature, isn't tested here.", "the_layer_alone_in_rev-vdW-DF2": {"copies_by_their_bonds": {"C to 1 Al": 6}}, "known_errors": ["Against 9 binding energies of H, O and small molecules on Ru, Rh and Ir, derived from measurements, the mean absolute error was 0.33 eV (29% of the mean size) in rev-vdW-DF2, 0.49 (43%) in r²SCAN+rVV10, 0.33 (29%) in optB88-vdW and 0.29 (25%) in RPBE. In rev-vdW-DF2, all of them were too strong. RPBE's error is mostly that of NH₃ and two alkanes, which it binds too weakly or not at all. In rev-vdW-DF2, 7 differences between them of over 0.2 eV (0.61 on average) were 25% off, and 100% had the right sign. So rev-vdW-DF2 missed our pass mark (0.2 eV and 25%, with differences under 50% off and 85% right in sign). Trends between faces are barely tested. No measured case had a halogen, a precursor or a large ligand, or was on Mo or a compound.", "That check is of clean faces. Among spectators only two values were checked, water's binding among O on Ru and CO's barrier to burning among O on Rh (with 0.44 of a layer, against the measured 0.5), and the mean absolute error was 0.18 eV (20% of the mean size) in rev-vdW-DF2, 0.33 (37%) in r²SCAN+rVV10, 0.18 (21%) in optB88-vdW and 0.27 (30%) in RPBE. These are too few for a pass.", "A lower arrangement may exist. A fragment that is no step's reactant has seldom had such a start.", "Of 161 random states and tops on covered faces, a search twice as long from another seed found one lower by over 0.1 eV for 29 (18%), by 1.12 eV at most, and only a higher one for 25. It found one for 1 of the 2 that had none.", "In 14 random cases with no spin in the narrower cells, VASP's r²SCAN+rVV10 gave the saddles' heights over their two ends within 0.008 eV of this program's on average (1.0% of their mean size), and 0.04 eV at worst."], "search": "The learned potential PET-MAD relaxed 68 starts, and then 32 changes to the lowest. Another learned potential relaxed the lowest again. DFT relaxed 5 of the proposed structures.", "reaction": "CH4(g) → CH4*", "its_energy_eV": {"covered": {"rev-vdW-DF2": -0.15, "r²SCAN+rVV10": -0.16, "optB88-vdW": -0.21, "RPBE": 0.11, "range": "0.32 eV, 203% of their mean size (0.06 eV without RPBE)", "signs": "differ, but only by RPBE's"}, "clean": {"rev-vdW-DF2": -0.12, "r²SCAN+rVV10": -0.13, "optB88-vdW": -0.15, "RPBE": 0.04}}, "rise_from_the_clean_face_eV": {"rev-vdW-DF2": -0.04, "r²SCAN+rVV10": -0.03, "optB88-vdW": -0.06, "RPBE": 0.08, "range": "0.14 eV, of values near zero (0.03 eV without RPBE)", "signs": "differ, but only by RPBE's"}, "in_rev-vdW-DF2": {"bonded": "it lies clear of the slab", "bonded_on_the_clean_face": "no bond to the slab", "bonds_to_the_slab_Å": "none, and the nearest contact is 3.46 Å", "own_bonds_Å": {"C1–H2": 1.1, "C1–H3": 1.1, "C1–H4": 1.1, "C1–H5": 1.1}, "bader_charge_e": -0.01, "bader_charges_e": {"C1": -0.01, "H2": 0.01, "H3": -0.03, "H4": 0.01, "H5": 0.01}, "work_function_eV": {"the_layer_alone": 4.9, "with_it": 4.81}, "wavenumbers_cm-1": "49 75 91 99 107 154 1281 1286 1295 1501 1503 2935 3026 3057 3062", "to_the_nearest_spectators_Å": ["H3–H(l) 2.58", "H3–H(l) 2.58", "C1–H(l) 2.79"], "structure_Å": "C1 0.00 0.00 3.87; H2 -0.18 -0.96 4.38; H3 0.29 -0.19 2.83; H4 0.81 0.54 4.38; H5 -0.91 0.61 3.90; H(l) 2.65 0.77 2.47; H(l) 0.31 -2.75 2.47; H(l) -1.97 -1.42 2.51"}, "run_times": ["a search for a fragment's layers with the learned potential PET-MAD (140 atoms): 3,608 s on 16 vCPUs (AMD EPYC).", "anneals by molecular dynamics, and relaxations with a learned potential, and not DFT (108 atoms): 121 s on one shared H100.", "relaxations with a learned potential, and not DFT, 2 runs (108 to 113 atoms): 1 to 2 s each on one shared H100.", "rev-vdW-DF2 relaxation of a slab in our DFT code, 10 runs (108 to 113 atoms): 53 to 589 s each on 16 vCPUs (AMD EPYC, Intel Xeon).", "rev-vdW-DF2 single point on a slab in our DFT code, with a search for lower electronic states, 4 runs (108 to 113 atoms): 46 to 378 s each on 16 vCPUs (AMD EPYC, Intel Xeon).", "a search for a fragment's poses with the learned potential PET-MAD (89 atoms): 87 s on 16 vCPUs (AMD EPYC).", "a search for a fragment's poses among spectators with the learned potential PET-MAD (113 atoms): 421 s on 16 vCPUs (Intel Xeon).", "r²SCAN+rVV10 single point on a slab in our DFT code, with a search for lower electronic states, 2 runs (108 to 113 atoms): 190 to 335 s each on 16 vCPUs (Intel Xeon).", "optB88-vdW single point on a slab in our DFT code, with a search for lower electronic states, 2 runs (108 to 113 atoms): 53 to 120 s each on 16 vCPUs (AMD EPYC, Intel Xeon).", "RPBE single point on a slab in our DFT code, with a search for lower electronic states, 2 runs (108 to 113 atoms): 32 to 39 s each on 16 vCPUs (AMD EPYC).", "rev-vdW-DF2 force constants of an adsorbate by finite differences in our DFT code (113 atoms): 482 s on 16 vCPUs (AMD EPYC)."]}